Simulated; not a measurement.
{"formula": "Ag6CrSiO8", "space_group": "I4_1/amd", "property": "band gap", "method": {"name": "HSE06, without phonons or spin–orbit coupling, but for the values that name the coupling", "program": "dft", "known_error": "In our tests on eight compounds of Cr, Fe, Co or Ni without moments, HSE06's gap was always wider than the measured one, by 0.5 to 2.3 eV, about as much as it lay above plain r²SCAN's."}, "notes": ["The change that spin–orbit coupling makes to the gap is from HSE06 made self-consistent with it."], "caution": "The crystal's structure or ground state is in some doubt; see the notes after the results.", "values": {"band_gap_eV": 0.68, "gap_type": "direct", "valence_top_at": "Γ", "conduction_bottom_at": "Γ", "least_direct_gap_eV": 0.68, "band_gap_with_spin_orbit_eV": 0.67, "least_direct_gap_with_spin_orbit_eV": 0.67}, "structure": {"origin_choice": 2, "cell": {"a": 6.952, "c": 18.215}, "sites": [["Ag", "8e", 0, 0.25, 0.1386], ["Ag", "16f", 0.2927, 0, 0], ["Cr", "4a", 0, 0.75, 0.125], ["Si", "4b", 0, 0.25, 0.375], ["O", "16h", 0, 0.0544, 0.9261], ["O", "16h", 0, 0.0562, 0.3234]], "relaxed_in": "r²SCAN", "starting_structure": "a calculated one from the Materials Project"}, "ground_state": {"method": "r²SCAN", "program": "dft", "energy_above_hull_meV_per_atom": 0, "band_gap_eV": 0.0, "magnetic_order": "none"}, "notes_on_the_results": {"notes": ["The structure was relaxed as a metal's, since r²SCAN leaves it no gap.", "The remaining notes are on the crystal's structure and ground state.", "The ground state's bands, in r²SCAN, touch or overlap only slightly, and that functional can close a real gap."]}, "run_times": {"this_property": ["HSE06 single point with band energies, 6 runs (32 atoms): from 39 s (9 k-points, bands at 3 k-points) to 1.7 min (32 k-points, bands at 6 k-points) on 16 vCPUs (AMD EPYC), summing to 7.4 min.", "HSE06 single point, 3 runs (32 atoms): from 50 s (9 k-points) to 2.6 min (32 k-points) on 16 vCPUs (AMD EPYC), summing to 4.9 min.", "r²SCAN+SOC single point with band energies (32 atoms, 75 k-points, with a search for the band edges over many further k-points): 5.1 min on 16 vCPUs (AMD EPYC).", "HSE06+SOC single point with band energies, 2 runs (32 atoms, 3×3×3 k-mesh): 22 min (bands at 2 k-points) and 22 min (bands at 3 k-points) on 8 vCPUs (AMD EPYC).", "Together these used 11 vCPU-hours."]}}